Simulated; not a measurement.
{"formula": "CaSc2Ga9", "space_group": "P4/mmm", "property": "relaxed structure and formation energy", "method": {"name": "r²SCAN", "program": "dft", "known_error": "On alloys and other crystals with few anions or none in our tests, it missed measured formation enthalpies by 0.05 eV per atom and volumes by 1.5% on average. Its competing phases and elements may have used any of our builds. Put on one zero, their energies agreed within 0.13 meV per atom in nine of ten, but about one magnetic run in fifty ended in another state."}, "notes": ["A learned potential took the relaxation's first steps, and DFT finished it. No distortion of lower symmetry was looked for, except any that an order of spins or orbitals brings, so the crystal may be unstable against one.", "The hull is built from a list of measured and predicted phases of these elements, in the same method. Most of those were relaxed by a learned potential and then loosely by DFT, which in a few left the potential's cell as it was.", "In our tests the cohesive energies of 22 transition metals missed by 0.4 eV per atom on average, and a compound carries its elements' errors in proportion.", "The states at the Fermi level are averaged over about 0.1 eV.", "A label such as Ga1 counts that element's sites, in the structure's order.", "The formation energy is relative to fcc Ca, hcp Sc (ferromagnetic in r²SCAN, unlike the real metal; the moments lower that metal by about 40 meV per Sc atom) and α-Ga.", "Our list of phases has no other structure of this formula, so none was compared."], "values": {"formation_energy_eV_per_atom": -0.434, "energy_above_hull_meV_per_atom": 71, "cohesive_energy_eV_per_atom": 3.41, "band_gap_eV": 0.0, "states_at_fermi_level_per_eV_per_atom": 0.43, "unenhanced_sommerfeld_coefficient_mJ_per_K2_per_mol_of_atoms": 1.01, "density_g_per_cm3": 5.89, "volume_Å3_per_atom": 17.81, "magnetic_order": "none", "dimensions_of_bonding": 3, "is_polar": false, "nearest_neighbours_Å": {"Ga–Ga": 2.87, "Sc–Ga": 2.87, "Ca–Ga": 2.93}, "neighbours": {"Ca": "12 Ga (4 at 2.93 and 8 at 3.01 Å) [cuboctahedron]", "Sc": "12 Ga (4 at 2.87, 4 at 2.91 and 4 at 2.93 Å) [cuboctahedron]", "Ga1": "4 Ca at 2.93 Å and 8 Ga at 3.01 Å [cuboctahedron]", "Ga2": "4 Sc at 2.87 Å and 8 Ga (4 at 2.92 and 4 at 2.93 Å) [cuboctahedron]", "Ga3": "8 Ga (4 at 2.87 and 4 at 2.92 Å) and 4 Sc at 2.93 Å [cuboctahedron]", "Ga4": "8 Ga (2 at 2.87, 4 at 2.93 and 2 at 3.01 Å), 2 Sc at 2.91 Å and 2 Ca at 3.01 Å [cuboctahedron]"}, "shortest_distances_of_other_pairs_Å": {"Sc–Sc": 3.98}, "lowest_mixture_of_other_formulas": [{"formula": "ScGa3", "space_group": "Pm-3m", "share_of_atoms": 0.667, "formation_energy_eV_per_atom": -0.513, "structure_is_from": "the Materials Project"}, {"formula": "CaGa4", "space_group": "I4/mmm", "share_of_atoms": 0.208, "formation_energy_eV_per_atom": -0.422, "structure_is_from": "the Materials Project"}, {"formula": "CaGa2", "space_group": "P6_3/mmc", "share_of_atoms": 0.125, "formation_energy_eV_per_atom": -0.601, "structure_is_from": "the Materials Project"}], "energy_above_that_mixture_meV_per_atom": 71}, "structure": {"cell": {"a": 4.142, "c": 12.459}, "sites": [["Ca", "1a", 0, 0, 0], ["Sc", "2g", 0, 0, 0.3405], ["Ga", "1c", 0.5, 0.5, 0], ["Ga", "2e", 0, 0.5, 0.5], ["Ga", "2h", 0.5, 0.5, 0.3349], ["Ga", "4i", 0, 0.5, 0.1758]], "relaxed_in": "r²SCAN", "before_relaxation": {"source": "a calculated one from the Alexandria database", "space_group": "P4/mmm", "cell": {"a": 4.189, "c": 12.59}, "sites": [["Ca", "1a", 0, 0, 0], ["Sc", "2g", 0, 0, 0.3408], ["Ga", "1c", 0.5, 0.5, 0], ["Ga", "2e", 0, 0.5, 0.5], ["Ga", "2h", 0.5, 0.5, 0.3352], ["Ga", "4i", 0, 0.5, 0.1754]]}}, "notes_on_the_results": {"notes": ["No lower state came from starting with parallel or opposed spins."]}, "run_times": {"relaxation_and_ground_state": ["The learned potential PET-MAD, first guess at the structure, which DFT may not use (12 atoms): 11 s on 4 vCPUs (AMD EPYC).", "r²SCAN single point, 6 runs (12 atoms): from 11 s (50 k-points, spin-polarised) to 24 s (144 k-points, spin-polarised, light settings) on 4 vCPUs (AMD EPYC), summing to 1.8 min.", "r²SCAN single point, 4 runs (24 atoms, 72 k-points, spin-polarised, light settings): 12 to 16 s each on 16 vCPUs (AMD EPYC), summing to 56 s.", "r²SCAN relaxation (12 atoms, 243 k-points, 5 steps): 9 s on 16 vCPUs (AMD EPYC).", "r²SCAN single point with band energies (12 atoms, 196 k-points, bands at 121 k-points): 11 s on 16 vCPUs (AMD EPYC).", "Together these used 28 vCPU-minutes."]}}